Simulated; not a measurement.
{"formula": "NaMgGaF6", "space_group": "P-31c", "property": "effective masses", "method": {"name": "r²SCAN without spin–orbit coupling or phonons, as the bare bands' conductivity masses, averaged over each edge's carriers at 300 K", "program": "The DFT code and BoltzTraP2 26.3.1", "known_error": "We have no test on bands as narrow as its holes', whose masses depend strongly on the functional, and whose real carriers often hop as small polarons, while in our tests the electrons' masses of 12 semiconductors were 8% off HSE06's."}, "notes": ["A carrier's mass is the harmonic mean over directions.", "The distance to the next band is the least at one k-point, among the states within 0.1 eV of the edge.", "Coordinates of k are in the reciprocal axes of the conventional cell.", "The remaining notes are on the crystal's structure and ground state.", "The gap of a halide in r²SCAN is typically 25 to 35% too narrow, by our tests."], "values": {"electron_mass_mₑ": 0.6, "electron_masses_by_direction_mₑ": {"in the ab plane": 0.58, "along c": 0.65}, "electron_density_of_states_mass_mₑ": 0.6, "effective_density_of_conduction_states_at_300_K_per_cm3": 1.2e+19, "conduction_bottom_at": "Γ", "distance_to_the_next_conduction_band_eV": 1.1, "hole_mass_mₑ": 19, "hole_masses_by_direction_mₑ": {"in the ab plane": 27, "along c": 11}, "hole_density_of_states_mass_mₑ": 28, "effective_density_of_valence_states_at_300_K_per_cm3": 3.7e+21, "valence_top_at": "near k = (0.65, −0.31, 0.45)", "distance_to_the_next_valence_band_eV": 0.0}, "structure": {"cell": {"a": 5.147, "c": 9.639}, "sites": [["Na", "2b", 0, 0, 0], ["Mg", "2c", "1/3", "2/3", 0.25], ["Ga", "2d", "2/3", "1/3", 0.25], ["F", "12i", 0.0133, 0.3712, 0.6422]], "relaxed_in": "r²SCAN", "starting_structure": "a calculated one from the Alexandria database"}, "ground_state": {"method": "r²SCAN", "program": "dft", "energy_above_hull_meV_per_atom": 4, "magnetic_order": "none"}, "run_times": {"this_property": ["r²SCAN single point with band energies, 3 runs (18 atoms, 48 k-points): from 8 s (bands at 1 k-point) to 16 s (bands at 35 k-points) on 4 vCPUs (Intel Xeon), summing to 40 s.", "r²SCAN single point with band energies, 3 runs (18 atoms, 48 k-points): from 12 s to 36 s (both of those: bands at 320 k-points) on 16 vCPUs (Intel Xeon), summing to 63 s.", "BoltzTraP2, band interpolation and Boltzmann transport (18 atoms, 15 bands, 234 irreducible k-points): 10 s on 4 vCPUs (AMD EPYC).", "Together these used 20 vCPU-minutes."]}}